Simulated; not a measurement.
{"formula": "Rb2BaNpTe4", "space_group": "P2/m", "property": "Bader charges", "method": {"name": "r²SCAN+rVV10, with Bader's analysis of the density", "program": "our DFT code", "known_error": "In our tests on over 100 crystals, our DFT code's and VASP's mean charges of an element differed by 0.01 e in the median, and by about 0.3 e at most, in perchlorates, where our DFT code's match a calculation with all the electrons."}, "notes": ["A Bader charge is not an oxidation state: in a salt it's usually smaller, and in an alloy it also counts how the atoms share the space.", "Our own script averages the atoms' charges, and gives any maximum of the density on a bond between two like atoms of a non-metal or metalloid to those atoms.", "The values leave out spin–orbit coupling.", "The remaining notes are on the crystal's structure and ground state.", "A partly filled 5f shell has several states in r²SCAN, and a calculation can end in one that is up to 0.1 eV per atom above the lowest, with another gap and another ranking of the magnetic orders.", "The ground state's moments on neptunium are the spins alone, without the orbital moments that spin–orbit coupling brings. The real moments on neptunium, and their order, may be quite different, or they may vanish.", "r²SCAN+rVV10 can choose the wrong magnetic order, or give one to a crystal that really has none."], "caution": "The crystal's structure or ground state is in some doubt; see the notes after the results.", "structure": {"cell": {"a": 8.455, "b": 4.709, "c": 8.731, "beta": 107.49}, "sites": [["Rb", "1a", 0, 0, 0], ["Rb", "1e", 0.5, 0.5, 0], ["Ba", "1f", 0, 0.5, 0.5], ["Np", "1g", 0.5, 0, 0.5], ["Te", "2m", 0.2718, 0, 0.7113], ["Te", "2n", 0.2905, 0.5, 0.2981]], "relaxed_in": "r²SCAN+rVV10", "starting_structure": "a calculated one from the Alexandria database"}, "values": {"mean_charges_e": {"Rb": 0.78, "Ba": 1.38, "Np": 1.76, "Te": -1.18}, "mean_basin_volumes_Å3": {"Rb": 31.1, "Ba": 29.0, "Np": 23.4, "Te": 54.1}}, "ground_state": {"method": "r²SCAN+rVV10", "program": "our DFT code", "energy_above_hull_meV_per_atom": 67, "magnetic_order": "antiferromagnetic"}, "notes_on_the_results": {"notes": ["The remaining notes are on the crystal's structure and ground state.", "In r²SCAN+rVV10, a gap as narrow as this crystal's is often half the real one, or less."]}, "run_times": {"this_property": ["Our DFT code, r²SCAN+rVV10 single point with Bader charges (16 atoms, 70 k-points, spin-polarised): 1.7 min on 16 vCPUs (Intel Xeon)."]}}